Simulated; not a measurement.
{"formula": "CsAgZnS2", "space_group": "Cmme", "property": "relaxed structure and formation energy", "method": {"name": "r²SCAN+rVV10", "program": "dft"}, "notes": ["A learned potential took the relaxation's first steps, and DFT finished it. No distortion of lower symmetry was looked for, except any that an order of spins or orbitals brings, so the crystal may be unstable against one.", "The hull is built from a list of measured and predicted phases of these elements, in the same method. Most of those were relaxed by a learned potential and then loosely by DFT, which in a few left the potential's cell as it was.", "In our tests the cohesive energies of 22 transition metals missed by 0.4 eV per atom on average, and a compound carries its elements' errors in proportion.", "The formation energy is relative to bcc Cs, fcc Ag, hcp Zn and orthorhombic S₈.", "Our list of phases has no other structure of this formula, so none was compared.", "r²SCAN+rVV10 puts Cu's and Ag's filled d levels too high, so such a compound's gap is typically 0.6 to 1.1 eV too narrow, and can close."], "values": {"formation_energy_eV_per_atom": -0.929, "energy_above_hull_meV_per_atom": 0, "cohesive_energy_eV_per_atom": 3.29, "band_gap_eV": 2.63, "gap_is_direct": false, "least_direct_gap_eV": 2.66, "density_g_per_cm3": 4.8, "volume_Å3_per_atom": 25.64, "magnetic_order": "none", "dimensions_of_bonding": 3, "is_polar": false, "nearest_neighbours_Å": {"Ag–S": 2.37, "Zn–S": 2.37, "Cs–S": 3.55}, "neighbours": {"Cs": "8 S (2 at 3.55, 4 at 3.62 and 2 at 4.00 Å) and 2 Ag at 3.72 Å [distorted CsS₈ cube; 2 more S at 4.78 Å]", "Ag": "2 S at 2.37 Å (180° apart) and 2 Ag at 2.97 Å", "Zn": "4 S at 2.37 Å [ZnS₄ tetrahedron, angles 102 to 117°]", "S": "2 Zn at 2.37 Å, 1 Ag at 2.37 Å and 4 Cs (1 at 3.55, 2 at 3.62 and 1 at 4.00 Å)"}, "shortest_distances_of_other_pairs_Å": {"Zn–Zn": 2.97, "Ag–Zn": 3.51}, "lowest_mixture_of_other_formulas": [{"formula": "Cs2Zn3S4", "space_group": "Ibam", "share_of_atoms": 0.6, "formation_energy_eV_per_atom": -1.189, "structure_is_from": "the Materials Project"}, {"formula": "CsAg3S2", "space_group": "C2/m", "share_of_atoms": 0.4, "formation_energy_eV_per_atom": -0.513, "structure_is_from": "the Materials Project"}], "energy_above_that_mixture_meV_per_atom": -10}, "measured": ["Measured: band gap 2.12 eV (UV-vis diffuse reflectance)."], "structure": {"cell": {"a": 5.942, "b": 13.575, "c": 6.358}, "sites": [["Cs", "4g", 0, 0.25, 0.2377], ["Ag", "4c", 0, 0, 0], ["Zn", "4b", 0.25, 0, 0.5], ["S", "8m", 0, 0.1007, 0.6954]], "relaxed_in": "r²SCAN+rVV10", "before_relaxation": {"source": "a calculated one, made by putting other elements into a structure from the Materials Project or the Crystallography Open Database and relaxing it with the learned potential PET-OMat", "space_group": "Cmme", "cell": {"a": 6.113, "b": 14.109, "c": 6.466}, "sites": [["Cs", "4g", 0, 0.25, 0.2539], ["Ag", "4c", 0, 0, 0], ["Zn", "4b", 0.25, 0, 0.5], ["S", "8m", 0, 0.0954, 0.6958]]}}, "notes_on_the_results": {"notes": ["Through its 4 S, Zn shares edges with 2 Zn. That count leaves out Cs and Ag.", "The relaxed crystal is itself among the listed phases, one from Alexandria.", "No moments survive from a start with parallel spins.", "The band gap is indirect, from Γ to the zone-boundary point k = (0, 1, 0). The least direct gap lies at Γ. Here k is in the reciprocal axes of the conventional cell."], "on_the_method": {"known_error": "On compounds with a large volume per atom in our tests, it missed measured formation enthalpies by 0.06 eV per atom and volumes by 1.7% on average. Its competing phases and elements may have used any of our builds. Put on one zero, their energies agreed within 0.13 meV per atom in nine of ten, but about one magnetic run in fifty ended in another state."}}, "run_times": {"relaxation_and_ground_state": ["The learned potential PET-MAD, first guess at the structure, which DFT may not use (10 atoms): 11 s on 4 vCPUs (Intel Xeon).", "r²SCAN+rVV10 single point, 2 runs (10 atoms): 11 s (36 k-points, spin-polarised) and 15 s (160 k-points) on 4 vCPUs (Intel Xeon).", "r²SCAN+rVV10 relaxation (10 atoms, 36 k-points, 5 steps): 41 s on 4 vCPUs (Intel Xeon).", "r²SCAN+rVV10 single point with band energies (10 atoms, 36 k-points, bands at 63 k-points): 7 s on 16 vCPUs (AMD EPYC).", "r²SCAN+rVV10 single point with band energies (10 atoms, 36 k-points, bands at 8 k-points): 10 s on 4 vCPUs (Intel Xeon).", "Together these used 7.7 vCPU-minutes."]}}